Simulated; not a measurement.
{"material": "amorphous Sr₀.₆Zn₀.₄O₁ on monolayer MoSe₂", "family": "amorphous insulators on monolayer channels", "design": {"channel": "MoSe2", "host": "Sr", "guest": "Zn", "share": 0.4, "nitrogen": 0}, "what": "one periodic stack of amorphous Sr₀.₆Zn₀.₄O₁ and monolayer MoSe₂, with two interfaces", "formula": "Mo12Sr40Zn27H8O71Se24", "method": "A stack is periodic, with one perfect trigonal prismatic sheet of 12 formula units between the two faces of a film of the insulator. The film was melted and quenched alone by the learned potential PET-MAD, with every mass set to 25 u, and four hydrogens on each face, which extra anions balance (two H₂O in an oxide). Restraints kept it within 21 Å, the anions apart, and each hydrogen on an anion near its face. That potential, with D3's dispersion, laid the sheet on the film and set the stack's height. Then r²SCAN+rVV10 relaxed its atoms for up to about eight steps at Γ, and r²SCAN at one other k-point lined up the sheet and the film's middle by the potentials at their atoms. The insulator's edges are medians over 6 cells of the glass alone, which PET-MAD quenched and r²SCAN relaxed. They are from PBE0 with 1/ε∞ of exact exchange, in one snapshot of PET-MAD's zero-point and 300 K vibrations. The sheet is cut from the 2H crystal, as r²SCAN+rVV10 relaxes that. Its edges are the free sheet's in HSE06, each moved as spin–orbit coupling moves r²SCAN's. The code is our DFT code, but for the crystal, the spin–orbit shifts and the glass's ε∞, which are VASP's.", "check_against_measurements": {"summary": "This method failed its check, against 20 barriers for holes by photoemission on MoS₂ and WS₂ of one or more layers. A change of insulator was 1.31 eV off (root mean square), where 0.5 was allowed and predicting no change gives 1.28. The values were 1.0 eV off, and the worst, one each of TiO₂ and ZnO, 2.5 eV. Three changes of channel on silica were 0.95 eV off, against 0.57. Six conduction edges by internal photoemission were from 0.4 eV too low to 1.4 eV too high. These figures are from before hydrogen was tethered to the anions in the melt. The channel's gap, which the barrier for electrons subtracts, is unchecked, as are the density, the permittivity and the bonds.", "properties": {}}, "caveats": ["The barriers rest on the dipoles of the film's faces, which the potential and the assumed amount of hydrogen set, and the standard errors leave that out. The potential feels no long-range field, and nothing keeps a film unpolarised. So a stack's barriers are for the film's middle, between faces whose own can differ by 2 eV. An insulator that is grown on a sheet may meet it quite differently, and its screening of the sheet's gap isn't included.", "A stack has a gap if r²SCAN gives it over 0.3 eV at its one k-point. The others are averaged in, and the mean is unsound if they are the majority.", "By our own rule, a cell is partly crystallised if its cations' strongest Bragg peak is over half a perfect crystal's. Glassy ones have 0.15 to 0.4 of it, and some lie between.", "The hybrid's gaps of these glasses can miss those of real films by about 2 eV either way. Silica's is 9.9 eV against a measured 8.9 (Afanas'ev and Stesmans, 2000).", "The quick quench leaves defects in some films, such as molecules of water, or silicon with under four anions."], "this_stack": {"electron_barrier_ev": null, "hole_barrier_ev": null, "r2scan_gap_at_one_k_point_ev": 0.177}, "mean_of_all_stacks": {"electron_barrier_ev": null, "hole_barrier_ev": null, "percent_with_a_gap": 25.0}, "partly_crystallised": false, "strongest_bragg_peak_of_the_cations": 0.281, "closest_pair_across_without_hydrogen": {"atoms": "Se–Zn", "angstrom": 2.89}, "hydrogens_on_no_anion": 0, "oxygens_with_two_or_more_hydrogens": 0, "quench_ps": 15.3, "structure_from_learned_potential": {"lattice_angstrom": [[11.46, 0.0, 0.0], [-5.73, 9.924, 0.0], [0.0, 0.0, 27.314]], "sites_fractional": [["Mo", 0.1644, 0.6476, 0.0562], ["Se", 0.8293, 0.3124, 0.9951], ["Se", 0.829, 0.3158, 0.1171], ["Mo", 0.3307, 0.9809, 0.0571], ["Se", 0.9976, 0.6476, 0.9962], ["Se", 0.9957, 0.6457, 0.1154], ["Mo", 0.1636, 0.1472, 0.0568], ["Se", 0.8299, 0.816, 0.9971], ["Se", 0.8294, 0.8126, 0.1175], ["Mo", 0.3291, 0.48, 0.0562], ["Se", 0.9962, 0.1471, 0.9965], ["Se", 0.9974, 0.148, 0.1171], ["Mo", 0.4965, 0.8143, 0.057], ["Se", 0.1608, 0.4783, 0.9963], ["Se", 0.1629, 0.4808, 0.1171], ["Mo", 0.4974, 0.3135, 0.0559], ["Se", 0.1639, 0.9809, 0.9965], ["Se", 0.1635, 0.9805, 0.1175], ["Mo", 0.6635, 0.6462, 0.0566], ["Se", 0.3291, 0.3132, 0.9956], ["Se", 0.3316, 0.315, 0.1164], ["Mo", 0.8297, 0.9812, 0.0573], ["Se", 0.4972, 0.6479, 0.9962], ["Se", 0.4956, 0.645, 0.1164], ["Mo", 0.6635, 0.1483, 0.0568], ["Se", 0.3312, 0.8152, 0.996], ["Se", 0.3291, 0.8131, 0.1175], ["Mo", 0.8286, 0.479, 0.0555], ["Se", 0.4968, 0.146, 0.9963], ["Se", 0.497, 0.1487, 0.1173], ["Mo", 0.9971, 0.8148, 0.0568], ["Se", 0.6627, 0.4805, 0.9951], ["Se", 0.664, 0.4794, 0.1163], ["Mo", 0.9945, 0.3133, 0.0568], ["Se", 0.6634, 0.9808, 0.9964], ["Se", 0.663, 0.9816, 0.1174], ["O", 0.5299, 0.6154, 0.7676], ["O", 0.4634, 0.6929, 0.516], ["Sr", 0.0094, 0.9129, 0.7952], ["Sr", 0.1658, 0.6701, 0.844], ["O", 0.2223, 0.4823, 0.8006], ["Sr", 0.1912, 0.2742, 0.2318], ["O", 0.8826, 0.1976, 0.5485], ["Zn", 0.537, 0.3512, 0.8463], ["O", 0.0486, 0.5741, 0.7625], ["O", 0.8367, 0.8755, 0.5751], ["Sr", 0.5182, 0.7218, 0.4328], ["Sr", 0.577, 0.4828, 0.7038], ["Sr", 0.1857, 0.3507, 0.8719], ["O", 0.2267, 0.3735, 0.5926], ["Sr", 0.4987, 0.078, 0.4502], ["Zn", 0.2373, 0.687, 0.7385], ["O", 0.8836, 0.2425, 0.7743], ["Zn", 0.8334, 0.4631, 0.6214], ["O", 0.9976, 0.4264, 0.8624], ["O", 0.5991, 0.5234, 0.45], ["O", 0.3105, 0.5218, 0.2334], ["Zn", 0.004, 0.6906, 0.3403], ["Zn", 0.5238, 0.3252, 0.2401], ["O", 0.9713, 0.2827, 0.2226], ["O", 0.8047, 0.132, 0.3099], ["Sr", 0.9706, 0.1947, 0.4556], ["Zn", 0.9913, 0.2142, 0.3369], ["Sr", 0.6626, 0.9461, 0.5283], ["Zn", 0.344, 0.4925, 0.7528], ["O", 0.1597, 0.3988, 0.4796], ["O", 0.5152, 0.9179, 0.3948], ["O", 0.3692, 0.9186, 0.2924], ["Sr", 0.8269, 0.0394, 0.8359], ["Sr", 0.7436, 0.653, 0.3832], ["Sr", 0.4799, 0.2759, 0.5809], ["O", 0.3113, 0.6102, 0.8957], ["O", 0.625, 0.074, 0.7179], ["O", 0.5984, 0.5063, 0.2253], ["Sr", 0.0811, 0.4581, 0.5504], ["O", 0.9675, 0.7317, 0.4111], ["Zn", 0.9015, 0.8848, 0.4947], ["O", 0.0722, 0.0657, 0.4935], ["O", 0.8717, 0.6476, 0.6118], ["Sr", 0.4262, 0.6166, 0.6062], ["O", 0.8244, 0.5471, 0.3266], ["Zn", 0.0196, 0.6709, 0.4696], ["O", 0.0974, 0.8904, 0.3287], ["O", 0.0118, 0.0095, 0.2476], ["O", 0.5704, 0.5204, 0.5811], ["O", 0.2582, 0.6855, 0.5816], ["O", 0.9033, 0.1146, 0.6604], ["O", 0.7209, 0.3437, 0.5671], ["O", 0.7727, 0.93, 0.7553], ["O", 0.0056, 0.4692, 0.6376], ["Zn", 0.039, 0.4039, 0.7868], ["Sr", 0.1974, 0.9321, 0.2466], ["O", 0.1737, 0.2855, 0.3159], ["Sr", 0.7994, 0.6869, 0.2552], ["O", 0.4562, 0.1434, 0.6492], ["Sr", 0.5416, 0.8202, 0.7174], ["Sr", 0.1274, 0.347, 0.6747], ["O", 0.2207, 0.7951, 0.6827], ["O", 0.0741, 0.8137, 0.8629], ["Sr", 0.9427, 0.4426, 0.2807], ["Sr", 0.2792, 0.8479, 0.3762], ["Zn", 0.4985, 0.3437, 0.4263], ["Sr", 0.5026, 0.7256, 0.8414], ["O", 0.7737, 0.8179, 0.3236], ["O", 0.9959, 0.8856, 0.7051], ["Zn", 0.7936, 0.2846, 0.5147], ["O", 0.5944, 0.9706, 0.8605], ["Zn", 0.8128, 0.1021, 0.7258], ["Sr", 0.4759, 0.0388, 0.7945], ["O", 0.7594, 0.8727, 0.4567], ["Sr", 0.5713, 0.1117, 0.3117], ["Sr", 0.7499, 0.5473, 0.5193], ["Zn", 0.4856, 0.577, 0.2218], ["Zn", 0.5786, 0.2137, 0.7029], ["O", 0.3131, 0.3278, 0.7185], ["O", 0.6066, 0.9279, 0.6168], ["O", 0.9074, 0.4765, 0.4801], ["Sr", 0.7936, 0.4183, 0.7761], ["O", 0.7334, 0.1727, 0.4582], ["O", 0.1296, 0.6282, 0.3343], ["Sr", 0.3719, 0.4411, 0.5046], ["O", 0.7105, 0.4981, 0.8459], ["Zn", 0.1786, 0.6328, 0.6449], ["Zn", 0.7738, 0.9328, 0.6349], ["O", 0.4397, 0.9599, 0.5287], ["O", 0.7335, 0.3908, 0.6818], ["Zn", 0.6888, 0.6355, 0.8044], ["Zn", 0.8082, 0.8076, 0.7169], ["Zn", 0.9637, 0.9521, 0.314], ["O", 0.3183, 0.3141, 0.4095], ["Sr", 0.971, 0.667, 0.6963], ["O", 0.3589, 0.312, 0.842], ["Sr", 0.28, 0.1511, 0.3429], ["O", 0.6792, 0.2911, 0.2463], ["Zn", 0.2893, 0.4161, 0.3595], ["Sr", 0.8568, 0.6894, 0.895], ["Sr", 0.1465, 0.5302, 0.4152], ["O", 0.9689, 0.3286, 0.3819], ["Sr", 0.3924, 0.9229, 0.6166], ["O", 0.493, 0.1682, 0.8723], ["Sr", 0.0498, 0.1314, 0.5775], ["O", 0.5436, 0.2861, 0.764], ["O", 0.2417, 0.0132, 0.4219], ["O", 0.0522, 0.1045, 0.8554], ["Zn", 0.0513, 0.9254, 0.4015], ["Sr", 0.3468, 0.6933, 0.2916], ["O", 0.3062, 0.5944, 0.6896], ["O", 0.9703, 0.7696, 0.5164], ["O", 0.5415, 0.2414, 0.3808], ["O", 0.3636, 0.5954, 0.3704], ["O", 0.7899, 0.6364, 0.7484], ["Sr", 0.8184, 0.0316, 0.2362], ["Zn", 0.3398, 0.7607, 0.5176], ["Zn", 0.3441, 0.2404, 0.7745], ["Sr", 0.7468, 0.9786, 0.3778], ["Zn", 0.9943, 0.828, 0.5894], ["Sr", 0.2159, 0.9476, 0.5126], ["O", 0.6118, 0.7848, 0.227], ["O", 0.4052, 0.2321, 0.4947], ["O", 0.6673, 0.7375, 0.6648], ["O", 0.2121, 0.7376, 0.4659], ["Zn", 0.2351, 0.1652, 0.4551], ["O", 0.0083, 0.6749, 0.2356], ["Zn", 0.7217, 0.6824, 0.6063], ["O", 0.1635, 0.9854, 0.5965], ["Sr", 0.2235, 0.0263, 0.6883], ["O", 0.355, 0.188, 0.2567], ["Sr", 0.2336, 0.0658, 0.8734], ["O", 0.7513, 0.7852, 0.8492], ["O", 0.259, 0.0457, 0.7815], ["O", 0.3743, 0.7944, 0.7853], ["Sr", 0.7457, 0.181, 0.6274], ["Sr", 0.7923, 0.3667, 0.4017], ["O", 0.0001, 0.0573, 0.378], ["H", 0.5816, 0.8057, 0.197], ["H", 0.0133, 0.6579, 0.2013], ["H", 0.9881, 0.3228, 0.1906], ["H", 0.6982, 0.2711, 0.214], ["H", 0.9088, 0.3757, 0.8761], ["H", 0.5497, 0.1758, 0.8994], ["H", 0.5718, 0.9908, 0.8919], ["H", 0.3249, 0.6357, 0.9295]]}, "structure_after_r2scan": {"lattice_angstrom": [[11.46, 0.0, 0.0], [-5.73, 9.924, 0.0], [0.0, 0.0, 27.314]], "sites_fractional": [["Mo", 0.1452, 0.6169, 0.0569], ["Se", 0.8104, 0.282, 0.9952], ["Se", 0.8105, 0.2848, 0.1171], ["Mo", 0.3112, 0.951, 0.0579], ["Se", 0.9793, 0.6178, 0.9958], ["Se", 0.9756, 0.6139, 0.1167], ["Mo", 0.1434, 0.1163, 0.0572], ["Se", 0.8105, 0.7854, 0.9982], ["Se", 0.8111, 0.7826, 0.1189], ["Mo", 0.3108, 0.4507, 0.0568], ["Se", 0.9772, 0.1164, 0.996], ["Se", 0.979, 0.1188, 0.1183], ["Mo", 0.4784, 0.7838, 0.058], ["Se", 0.144, 0.4498, 0.9958], ["Se", 0.1455, 0.4512, 0.1179], ["Mo", 0.4787, 0.2838, 0.0564], ["Se", 0.1448, 0.9505, 0.9965], ["Se", 0.144, 0.9505, 0.1187], ["Mo", 0.6441, 0.6151, 0.0576], ["Se", 0.3099, 0.2829, 0.9958], ["Se", 0.3125, 0.2843, 0.1173], ["Mo", 0.8118, 0.952, 0.0581], ["Se", 0.4795, 0.6176, 0.9967], ["Se", 0.4772, 0.615, 0.1179], ["Mo", 0.6438, 0.117, 0.0569], ["Se", 0.3126, 0.7862, 0.9972], ["Se", 0.3103, 0.783, 0.1189], ["Mo", 0.8098, 0.4493, 0.0556], ["Se", 0.4768, 0.1156, 0.9962], ["Se", 0.4785, 0.1186, 0.1184], ["Mo", 0.9788, 0.784, 0.0576], ["Se", 0.6436, 0.4505, 0.995], ["Se", 0.6451, 0.4483, 0.1177], ["Mo", 0.9779, 0.2837, 0.0568], ["Se", 0.6447, 0.9497, 0.9967], ["Se", 0.645, 0.9529, 0.1184], ["O", 0.5327, 0.6303, 0.7684], ["O", 0.46, 0.6943, 0.5156], ["Sr", 0.0115, 0.9257, 0.7967], ["Sr", 0.1707, 0.6825, 0.8442], ["O", 0.2262, 0.497, 0.8018], ["Sr", 0.1979, 0.2728, 0.2325], ["O", 0.8787, 0.2037, 0.5504], ["Zn", 0.5411, 0.36, 0.8441], ["O", 0.0504, 0.5876, 0.7639], ["O", 0.8394, 0.8856, 0.576], ["Sr", 0.5387, 0.7196, 0.437], ["Sr", 0.5792, 0.4992, 0.704], ["Sr", 0.1929, 0.3665, 0.8722], ["O", 0.2295, 0.3825, 0.5924], ["Sr", 0.5009, 0.0857, 0.4491], ["Zn", 0.238, 0.7003, 0.7382], ["O", 0.8846, 0.2554, 0.7772], ["Zn", 0.8347, 0.4754, 0.6223], ["O", 0.0055, 0.4394, 0.8655], ["O", 0.6118, 0.5403, 0.4465], ["O", 0.3208, 0.5212, 0.2261], ["Zn", 0.0158, 0.6857, 0.3379], ["Zn", 0.5423, 0.3322, 0.2433], ["O", 0.9708, 0.2699, 0.2203], ["O", 0.8189, 0.1273, 0.3098], ["Sr", 0.9554, 0.1909, 0.4581], ["Zn", 0.0028, 0.2067, 0.3427], ["Sr", 0.6624, 0.9614, 0.5293], ["Zn", 0.346, 0.5107, 0.752], ["O", 0.1518, 0.3951, 0.4808], ["O", 0.5325, 0.9378, 0.3905], ["O", 0.3858, 0.9203, 0.2907], ["Sr", 0.8294, 0.0548, 0.8379], ["Sr", 0.7284, 0.6205, 0.3674], ["Sr", 0.4813, 0.2873, 0.5819], ["O", 0.3186, 0.6226, 0.8974], ["O", 0.6284, 0.0903, 0.7194], ["O", 0.6174, 0.5145, 0.2254], ["Sr", 0.0776, 0.4661, 0.5503], ["O", 0.9529, 0.7189, 0.4057], ["Zn", 0.9042, 0.8962, 0.4936], ["O", 0.0754, 0.0764, 0.4938], ["O", 0.8749, 0.6603, 0.612], ["Sr", 0.4305, 0.6322, 0.6068], ["O", 0.8423, 0.5409, 0.3169], ["Zn", 0.0195, 0.6773, 0.4665], ["O", 0.1119, 0.8874, 0.3267], ["O", 0.0292, 0.0116, 0.2436], ["O", 0.5713, 0.5318, 0.5818], ["O", 0.2574, 0.6936, 0.5807], ["O", 0.9033, 0.125, 0.6619], ["O", 0.7182, 0.3548, 0.5697], ["O", 0.7724, 0.9428, 0.7579], ["O", 0.0054, 0.4771, 0.6381], ["Zn", 0.0421, 0.4176, 0.7882], ["Sr", 0.2228, 0.9462, 0.2455], ["O", 0.183, 0.2965, 0.3159], ["Sr", 0.8388, 0.6805, 0.2475], ["O", 0.456, 0.1518, 0.6499], ["Sr", 0.544, 0.8367, 0.7167], ["Sr", 0.1292, 0.3576, 0.6741], ["O", 0.2207, 0.8063, 0.682], ["O", 0.0808, 0.8281, 0.865], ["Sr", 0.9447, 0.4038, 0.2908], ["Sr", 0.2927, 0.8488, 0.3748], ["Zn", 0.5013, 0.3526, 0.4304], ["Sr", 0.507, 0.7422, 0.8404], ["O", 0.7899, 0.8079, 0.313], ["O", 0.998, 0.9014, 0.708], ["Zn", 0.79, 0.2951, 0.5182], ["O", 0.5978, 0.9874, 0.862], ["Zn", 0.8158, 0.1157, 0.7277], ["Sr", 0.4755, 0.0513, 0.7939], ["O", 0.7678, 0.9043, 0.4585], ["Sr", 0.5849, 0.1082, 0.3175], ["Sr", 0.7517, 0.56, 0.5192], ["Zn", 0.5015, 0.582, 0.2216], ["Zn", 0.5772, 0.2274, 0.7035], ["O", 0.3164, 0.3443, 0.719], ["O", 0.6043, 0.9371, 0.6181], ["O", 0.9114, 0.4858, 0.4835], ["Sr", 0.7954, 0.4299, 0.7743], ["O", 0.7319, 0.1869, 0.4614], ["O", 0.1419, 0.624, 0.334], ["Sr", 0.3599, 0.4397, 0.5098], ["O", 0.7154, 0.5081, 0.8461], ["Zn", 0.1772, 0.6427, 0.6444], ["Zn", 0.7742, 0.9435, 0.6352], ["O", 0.4378, 0.9641, 0.5267], ["O", 0.7335, 0.405, 0.6831], ["Zn", 0.6898, 0.6465, 0.8054], ["Zn", 0.8089, 0.8218, 0.7183], ["Zn", 0.9803, 0.9469, 0.3098], ["O", 0.3232, 0.3232, 0.4088], ["Sr", 0.9733, 0.6824, 0.6968], ["O", 0.3617, 0.3217, 0.8434], ["Sr", 0.2926, 0.1599, 0.3442], ["O", 0.6889, 0.2878, 0.2496], ["Zn", 0.3069, 0.43, 0.3573], ["Sr", 0.8608, 0.6978, 0.8943], ["Sr", 0.1568, 0.5299, 0.4154], ["O", 0.9681, 0.3295, 0.3806], ["Sr", 0.3882, 0.9322, 0.6147], ["O", 0.4953, 0.1791, 0.8748], ["Sr", 0.049, 0.1388, 0.5779], ["O", 0.5439, 0.2994, 0.7654], ["O", 0.2433, 0.0169, 0.4207], ["O", 0.0551, 0.1178, 0.8598], ["Zn", 0.0544, 0.9145, 0.399], ["Sr", 0.3506, 0.6913, 0.2879], ["O", 0.3083, 0.6077, 0.6899], ["O", 0.972, 0.78, 0.5134], ["O", 0.5509, 0.2576, 0.3816], ["O", 0.3892, 0.6109, 0.3683], ["O", 0.7928, 0.651, 0.7495], ["Sr", 0.8237, 0.0175, 0.2372], ["Zn", 0.3378, 0.765, 0.5155], ["Zn", 0.3432, 0.2548, 0.7747], ["Sr", 0.7491, 0.9553, 0.3708], ["Zn", 0.9963, 0.8378, 0.5874], ["Sr", 0.2169, 0.9567, 0.5113], ["O", 0.5968, 0.7888, 0.2254], ["O", 0.4061, 0.2424, 0.4938], ["O", 0.6691, 0.7492, 0.6659], ["O", 0.2118, 0.7407, 0.4622], ["Zn", 0.2317, 0.1718, 0.4529], ["O", 0.0562, 0.7097, 0.2211], ["Zn", 0.7239, 0.6938, 0.6071], ["O", 0.1667, 0.9944, 0.5959], ["Sr", 0.2245, 0.0386, 0.688], ["O", 0.3679, 0.2, 0.2573], ["Sr", 0.2401, 0.0805, 0.874], ["O", 0.7547, 0.7963, 0.8514], ["O", 0.2585, 0.0598, 0.7824], ["O", 0.3762, 0.8079, 0.7853], ["Sr", 0.7461, 0.192, 0.63], ["Sr", 0.7981, 0.3754, 0.4069], ["O", 0.0046, 0.0483, 0.3741], ["H", 0.5448, 0.8075, 0.202], ["H", 0.0836, 0.6529, 0.2048], ["H", 0.9878, 0.3209, 0.1905], ["H", 0.7076, 0.2618, 0.2182], ["H", 0.9127, 0.3916, 0.8757], ["H", 0.5711, 0.1821, 0.891], ["H", 0.5574, 0.9967, 0.8915], ["H", 0.3356, 0.6584, 0.9301]]}, "definitions": "The barrier for holes is the channel's valence edge less the insulator's, and that for electrons is the insulator's conduction edge less the channel's. By our own rule, the glass's valence edge passes over one filled level for every 20 anions, which in oxides usually puts it 0.2 to 0.7 eV under the highest, and with nitrogen can put it further. Its conduction edge passes over up to as many empty levels that are spread over fewer than ten atoms.", "notes_on_the_results": {"why_null": "Most of this design's stacks have no gap, so charge can cross their interfaces and pin the line-up. The mean barriers are left null, as are those of each stack with no gap."}, "run_times": ["r²SCAN and HSE06 on the channel in our DFT code, 2 runs (3 to 12 atoms): 10 to 58 s each on 16 vCPUs (AMD EPYC).", "melt, quench and vibrations of the glass with PET-MAD, 6 runs (114 atoms): 1,550 to 1,658 s each on 4 vCPUs (AMD EPYC).", "r²SCAN relaxation of the glass in our DFT code, 6 runs (114 atoms): 339 to 932 s each on 16 vCPUs (AMD EPYC).", "levels of the glass in our DFT code, once with HSE06 and twice with dielectric-dependent PBE0, 6 runs (114 atoms): 404 to 827 s each on 16 vCPUs (AMD EPYC, Intel Xeon).", "melt and quench of the film with PET-MAD, 16 runs (146 atoms): 1,194 to 2,770 s each on 4 vCPUs (AMD EPYC, Intel Xeon).", "relaxation of the sheet on the film with PET-MAD and D3, 16 runs (182 atoms): 185 to 622 s each on 4 vCPUs (AMD EPYC, Intel Xeon).", "r²SCAN+rVV10 relaxation of the stack in our DFT code, 16 runs (182 atoms): 108 to 421 s each on 16 vCPUs (AMD EPYC, Intel Xeon)."]}